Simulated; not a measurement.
{"formula": "Cs2LiRhI6", "space_group": "P-3m1", "property": "orbital make-up of the electronic states", "method": {"name": "r²SCAN+rVV10, with Löwdin's projections of the states", "program": "our DFT code", "known_error": "In our tests on 61 crystals, our DFT code and VASP agreed within 0.05 eV on a centre and 1 point on a share nine times in ten, but another choice of orbitals often changes a share by 10 to 60% of itself, and typically moves a centre by 0.1 eV, or by 0.3 for an early metal's d and 0.7 for a metal's p."}, "notes": ["Our DFT code projects the states on free atoms' orbitals, made orthogonal by Löwdin's method, and our own script averages over energy, so counts and shares are approximate.", "A shell's centre is the mean energy of the middle 80% of its filled states, over all its element's atoms, and its marks are the means around their 10% and 90% points. Its count includes its share of the bonds, so a formally empty shell has one too.", "Energies are from the valence-band top, and states are counted down to −12 eV, or −17 for Cs 5p and I 5p. A shell may have gaps between its marks, so its centre is a mean and needn't be a level. Weight in a distant band can pull a mark far out, and the centre too.", "The shares of the highest filled and the lowest empty state are means over any states that are degenerate with them. Those within 0.3 eV can differ, since a flatter band nearby can outweigh that state.", "The rest of the states lies in shells that aren't named, such as most elements' outer s, or in no orbital, as between the atoms. Most metals' empty p shells aren't projected on, so their neighbours' counts and shares take in part of that weight.", "The empty d shell of Cs isn't projected on, so the other atoms' shares take in part of that weight.", "These states are calculated without spin–orbit coupling, which would split Cs 5p and I 5p.", "The remaining notes are on the crystal's structure and ground state.", "In our tests on compounds of Rh, Ir, Pd, Pt or Au with oxygen or a halogen, the gap in r²SCAN+rVV10 was typically 30 to 50% narrower than HSE06's, which may itself be too wide.", "With spin–orbit coupling a gap in r²SCAN+rVV10 is usually too narrow, so it needn't be nearer the real one than the gap without."], "values": {"filled_shells": {"Cs 5p": {"electrons_per_atom": 6.0, "centre_eV": -7.63, "lower_mark_eV": -7.7, "upper_mark_eV": -7.6}, "Rh 4d": {"electrons_per_atom": 8.2, "centre_eV": -1.93, "lower_mark_eV": -3.4, "upper_mark_eV": -0.2}, "I 5p": {"electrons_per_atom": 5.4, "centre_eV": -1.67, "lower_mark_eV": -3.4, "upper_mark_eV": -0.3}}, "shares_within_0.3_eV_of_the_valence_band_top_percent": {"I 5p": 70, "Rh 4d": 29, "the rest": 1}, "shares_within_0.3_eV_of_the_conduction_band_bottom_percent": {"I 5p": 47, "Rh 4d": 44, "the rest": 9}, "shares_of_the_highest_filled_state_percent": {"I 5p": 100}, "shares_of_the_lowest_empty_state_percent": {"Rh 4d": 46, "I 5p": 44, "the rest": 11}}, "structure": {"cell": {"a": 7.974, "c": 6.839}, "sites": [["Cs", "2d", "1/3", "2/3", 0.2571], ["Li", "1a", 0, 0, 0], ["Rh", "1b", 0, 0, 0.5], ["I", "6i", 0.1607, 0.8393, 0.7262]], "relaxed_in": "r²SCAN+rVV10", "starting_structure": "a calculated one, made by putting other elements into a structure from the Materials Project or the Crystallography Open Database and relaxing it with the learned potential PET-OMat"}, "ground_state": {"method": "r²SCAN+rVV10", "program": "our DFT code", "energy_above_hull_meV_per_atom": 1, "magnetic_order": "none"}, "notes_on_the_results": {"notes": ["The highest energy at which Cs 5p holds most of the states is −7.56 eV, and the next band begins 3.30 eV above that."]}, "run_times": {"this_property": ["Our DFT code, r²SCAN+rVV10 single point with density of states (10 atoms, 4×4×4 k-mesh, 8×8×8 k-mesh for the density of states): 31 s on 16 vCPUs (Intel Xeon)."]}}